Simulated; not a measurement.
{"material": "amorphous Si₅₂Al₃₀Y₁₈ oxide", "nominal_atomic_percent": {"Al": 10.87, "O": 63.77, "Si": 18.84, "Y": 6.52}, "how_its_cells_were_made": "The learned potential PET-MAD-S 1.6 cooled 6 melts of about 101 atoms (starting temperature 3800 to 4300 K) at 84 to 95 K/ps, with its pressure corrected to DFT's, to 45% of their starting temperature, and then to 300 K in a few ps. VASP, in r²SCAN+rVV10 without spin, then relaxed each glass's atoms and volume at 0 K. Springs kept the hot anions from pairing. So fast a quench leaves more disorder than a real glass has, and the composition may really crystallise or unmix.", "cell": "Number 1 of 6. One cell's values scatter about the glass's.", "atoms_in_the_cell": {"Al": 11, "O": 65, "Si": 19, "Y": 7}, "structure": {"method": "A learned potential's quench, last relaxed in r²SCAN+rVV10 by our DFT code.", "cubic_cell_side_angstrom": 10.88, "positions_angstrom": {"Al": [[7.0, 3.36, 6.13], [7.25, 4.6, 3.39], [7.17, 1.26, 1.7], [0.71, 1.56, 4.06], [4.15, 7.37, 10.14], [0.91, 2.87, 10.34], [6.33, 9.08, 1.67], [9.52, 6.32, 3.73], [10.51, 9.6, 3.49], [3.77, 4.12, 10.11], [5.44, 9.98, 9.36]], "O": [[2.27, 7.93, 8.1], [3.31, 0.27, 6.55], [3.36, 5.81, 9.5], [3.62, 6.26, 6.98], [10.34, 2.26, 3.1], [5.73, 7.23, 5.75], [4.98, 6.95, 0.69], [3.17, 8.66, 2.31], [6.22, 4.09, 4.73], [6.16, 1.93, 6.89], [8.41, 1.23, 0.49], [7.17, 10.53, 2.59], [10.25, 2.18, 9.62], [3.22, 0.61, 1.45], [2.21, 2.47, 3.97], [8.18, 8.41, 8.6], [10.55, 8.05, 7.39], [1.0, 1.77, 0.81], [4.13, 4.43, 0.87], [7.68, 2.65, 2.71], [3.22, 3.37, 6.3], [9.06, 4.55, 3.26], [0.63, 0.7, 5.64], [6.58, 5.49, 9.85], [5.1, 3.45, 9.15], [9.91, 9.3, 1.92], [4.31, 0.5, 9.73], [5.54, 8.47, 3.11], [7.65, 8.81, 4.72], [6.82, 0.32, 5.08], [9.79, 10.45, 9.1], [1.81, 9.22, 5.86], [5.6, 1.53, 1.05], [5.17, 9.85, 0.52], [8.72, 3.1, 5.77], [1.17, 0.04, 7.98], [9.44, 6.07, 8.71], [7.8, 3.14, 9.53], [0.99, 0.06, 3.0], [7.06, 10.49, 9.67], [0.37, 4.54, 10.05], [4.84, 8.4, 8.93], [0.98, 7.55, 1.73], [1.15, 5.65, 7.81], [9.5, 6.63, 1.96], [5.63, 10.27, 7.42], [3.42, 7.62, 4.71], [4.34, 6.11, 2.96], [0.48, 3.2, 5.54], [8.14, 0.08, 7.35], [2.52, 2.97, 9.56], [6.56, 5.16, 1.87], [9.33, 10.67, 4.24], [9.37, 3.56, 0.84], [2.61, 8.08, 10.59], [1.38, 9.95, 0.63], [10.23, 7.81, 10.57], [7.71, 6.32, 4.11], [7.46, 8.2, 0.78], [10.21, 3.9, 7.6], [2.16, 5.15, 4.79], [10.52, 7.89, 4.18], [8.24, 6.97, 6.5], [10.19, 5.54, 5.33], [6.8, 4.46, 7.43]], "Si": [[2.58, 6.35, 8.16], [7.25, 7.36, 5.28], [10.31, 7.89, 1.3], [4.12, 7.77, 3.27], [9.13, 7.4, 7.74], [2.08, 3.57, 5.14], [8.28, 10.02, 8.82], [4.53, 0.49, 0.51], [7.78, 10.29, 4.12], [1.61, 0.47, 1.48], [6.6, 4.16, 8.99], [10.03, 4.05, 5.95], [10.73, 5.05, 8.64], [1.77, 10.7, 6.44], [5.03, 5.58, 1.53], [2.1, 8.53, 1.14], [9.24, 3.15, 2.44], [6.65, 0.4, 6.68], [8.91, 2.48, 10.54]], "Y": [[4.11, 8.62, 6.69], [0.68, 9.05, 9.25], [10.19, 1.2, 7.59], [4.39, 5.4, 5.22], [8.12, 6.44, 0.1], [1.11, 7.16, 5.63], [3.92, 1.93, 7.88]]}}, "density": {"method": "The volume that VASP's r²SCAN+rVV10 gave after the learned potential's quench.", "known_error": "It was 4% from the measured density (root mean square) in 45 oxide glasses and dense films.", "g_per_cm3": 3.21}, "thermal_conductivity": {"method": "Calculated by the harmonic theory of Allen and Feldman, in r²SCAN+rVV10 without spin, by our plane-wave PAW DFT code. That relaxed the cell's atoms again at its volume, to 0.003 eV/Å, and found its force constants by perturbation theory, at 500 eV and Γ. They were interpolated to 4×4×4 wavevectors, with the long-ranged forces of the Born charges. A mode's diffusivity sums its couplings to the others by the heat flux, and we gave that sum's delta function a Gaussian's standard deviation of 1.4 meV, which is four spacings of the lower half of the modes. The modes have Bose–Einstein statistics, and the structure is frozen at every temperature. Anharmonicity, the long free paths of sound waves, any electrons' heat and a film's interfaces are left out.", "known_error": "It usually reads low, and it failed its check on films. For about 55 bulk oxide glasses at room temperature, it gave a median 0.8 of the measured value, and 0.65 to 1.1 for eight in ten. About a quarter of those were measured as diffusivities, which we multiplied by our own heat capacities. For 19 oxide and nitride films the median was 0.8 too, but that range was 0.5 to 1.6, and it predicted the changes between one laboratory's films no better than assuming none. In–Zn and In–Ga–Zn oxides read 0.45 to 0.75, and no oxide of Hf or Zr could be checked. Other temperatures are nearly unchecked, and the cold values can be much lower still, as Si₃N₄'s was at 100 K.", "at_300_k_w_per_m_k": 0.93, "along_x_y_and_z_at_300_k_w_per_m_k": [0.965, 0.924, 0.901], "by_temperature_w_per_m_k": {"100 K": 0.446, "150 K": 0.635, "200 K": 0.767, "250 K": 0.861, "300 K": 0.93, "400 K": 1.02, "500 K": 1.08, "600 K": 1.11}}, "dielectric_response": {"method": "Perturbation theory in r²SCAN+rVV10 by our DFT code, on a shifted 2×2×2 mesh, with the ions' part from the harmonic modes at Γ. One soft mode can dominate that part in a cell.", "known_error": "These weren't themselves checked against measurements. In 356 oxide cells both constants were a median 2% above those of a method in VASP, whose static constant erred by about 25% against measured oxides. That one was 1.6 to 1.8 times too high for five of nine films with much La or Zr, and only 0.4 to 0.6 of the four highest measured constants, those of Nb₂O₅, SrTa₂O₆, LaLuO₃ and a bismuth borate.", "electronic_dielectric_constant": 2.73, "static_dielectric_constant": 7.86, "mean_born_charges_e": {"Al": 2.82, "O": -1.79, "Si": 3.17, "Y": 3.61}}, "run_times": ["r²SCAN+rVV10 relaxation, perturbation theory with a field and Allen–Feldman sums in our DFT code (102 atoms): 403 s on 16 vCPUs (AMD EPYC)."]}